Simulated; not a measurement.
{"step": "Hf(cyclo[CCHCHCHCH])(NH)* → Hf(cyclo[CCHCHCHCH])* + NH*", "face": "HfN(100)", "about": "Part of a network of reactions for the thermal atomic layer deposition of HfN on itself. The slab was cut from the crystal at rev-vdW-DF2's lattice (a = 4.529 Å), and is 6.9 Å thick, with its lowest 50% of atoms held and Hf and N outermost. In rev-vdW-DF2 it had the lowest surface energy of 6 endings with the film's own formula, of 6 low-index faces that aren't polar, each in its smallest cell. In rev-vdW-DF2's tests of this slab with Cl, CO and an adatom, a finer k-mesh than the energies' moved an energy of adsorption by up to 0.02 eV (1.1%), a wider cell (where the site was the same) by 0.01 eV (0.6%), and more held layers by 0.07 eV (3.0%), where the percentages are of those energies' mean size. Its low work function can bring the program's warning of density in the vacuum, but 7.5 Å more vacuum moved the energies of NH₃, NH₂ and Br by at most 0.001 eV (0.1% of their binding). Vibrations are taken on a rigid slab, so by the reduced mass the stretch of a bond to one of its N, other than H's, can be a quarter or more too low.", "method": "Plane-wave PAW DFT in our DFT code. rev-vdW-DF2 made the structures and vibrations, from starts that learned potentials proposed, and r²SCAN+rVV10, optB88-vdW and RPBE are single points on those structures. optB88-vdW is close kin to rev-vdW-DF2, so their agreement shows little, and RPBE has no dispersion, so it binds large fragments too weakly. A star marks what is adsorbed. Each fragment is alone in its cell on a clean face, where a film that grows is crowded and rough. Energies are electronic, with no zero-point energy unless they say so. The slab is Hf40N40, with its lowest 40 atoms held, in a cell of 1.03 nm² by 25 Å, with a dipole correction. Its k-mesh is 2×2 shifted for structures and 3×3 for energies, which are extrapolated from a Gaussian smearing of 0.2 eV. Each energy had a search for lower electronic states. rev-vdW-DF2's also tested for a magnet, and the other methods have spin only where it found one. Wavenumbers are with the slab held still, so by the reduced mass the stretch of a bond to one of its atoms is too low, by up to about half where that atom is much the lighter. Reactants and products are each at their lowest found, and apart, from runs that aren't among those timed here. Atoms count as bonded within 1.22 times the sum of their covalent radii plus 0.1 Å, and hollows of different stacking aren't told apart.", "search": "The learned potential PET-MAD began 18 scans and 40 guesses with the bonds half made, and refined the lowest, which it also tried at 24 other places. Another learned potential climbed from 32 copies of the lowest tops. DFT tried 2 of the lowest paths, and a lower one may exist. Moves between sites and conformers are taken to be faster than the step. One calculator jumped between all these structures, which is the likely cause of any warning on its trajectory's energy.", "known_errors": ["Against 15 barriers of small molecules on Ru, Rh, Ir and NiAl, derived from measurements (three are those of functionals that match molecular beams, one of them RPBE), the mean absolute error was 0.41 eV (46% of the mean size) in rev-vdW-DF2, 0.50 (55%) in r²SCAN+rVV10, 0.35 (39%) in optB88-vdW and 0.16 (18%) in RPBE. On average rev-vdW-DF2 put the 7 from the gas 0.56 eV (77%) too low, the 5 splittings on the surface 0.29 eV (31%) too low and the 3 recombinations 0.28 eV (22%) too high. In rev-vdW-DF2, 29 differences between them of over 0.2 eV (0.87 on average) were 58% off, and 86% had the right sign. So rev-vdW-DF2 missed our pass mark (0.2 eV and 25%, with differences under 50% off and 85% right in sign). RPBE met it. Trends between faces are barely tested. No measured case had a halogen, a precursor or a large ligand, or was on Mo or a silicide.", "In all 26 whole reactions that were checked against tabulated enthalpies (of metal halides, carbonyls and RuO₄), all four methods put the way from the gaseous precursor to the film too far uphill, by a mean 1.6 to 1.9 eV a molecule (47% to 57% of the mean size). Their spread doesn't show this error, and how it's shared among the steps is unknown.", "A random 162 steps were searched again on PET-MAD alone, about three times as hard and from another seed. In rev-vdW-DF2 its top was over 0.1 eV lower (about 14% of a typical barrier) in 24, and that much higher in 11. Only 10 of the lower ones were converged saddles that lead to the products, and those were at most 0.5 eV lower.", "As a test of the program alone, VASP made r²SCAN+rVV10 single points on the same structures for 1099 steps of smaller fragments without spin. Its barriers differed from our DFT code's by a mean 0.004 eV (0.6% of their mean size), and by at most 0.03."], "outcome": "The top is a saddle that was converged on DFT's forces, with a negative curvature along its mode. DFT relaxations from its two sides gave the structures before and after it. Those could stop at 0.05 eV/Å, so either may be a shelf and no true minimum.", "top_above_the_reactants_eV": {"rev-vdW-DF2": 2.35, "r²SCAN+rVV10": 2.25, "optB88-vdW": 2.32, "RPBE": 2.33, "range": "0.10 eV, 4% of their mean size (0.10 eV without RPBE)"}, "reaction_energy_eV": {"rev-vdW-DF2": 2.08, "r²SCAN+rVV10": 1.96, "optB88-vdW": 1.99, "RPBE": 1.8, "range": "0.28 eV, 14% of their mean size (0.12 eV without RPBE)", "signs": "agree"}, "rates": {"about": "By transition-state theory, at kT/h over the highest in free energy of the top and the two sides, with no tunnelling, diffusion or count of equivalent paths. Where two fragments meet, a constant is per site, and is to be multiplied by both coverages. The adsorbate's atoms vibrate harmonically on a rigid slab, with imaginary modes and those under 50 cm⁻¹ raised to that, which understates the entropy of what is loosely bound.", "°C": [200, 300, 400], "forward": {"rev-vdW-DF2_zero_point_change_to_the_top_eV": -0.01, "rev-vdW-DF2_prefactor_over_the_top_at_300_°C_per_s": "1.8e+12", "log10_rate_constant_per_s": {"rev-vdW-DF2": [-12.7, -8.3, -5.3], "r²SCAN+rVV10": [-11.6, -7.4, -4.5], "optB88-vdW": [-12.4, -8.1, -5.1], "RPBE": [-12.4, -8.1, -5.1], "range": [1.1, 0.9, 0.8], "range_without_RPBE": [1.1, 0.9, 0.8]}}, "backward": {"rev-vdW-DF2_zero_point_change_to_the_top_eV": -0.01, "rev-vdW-DF2_prefactor_over_the_top_at_300_°C_per_s": "7.9e+11", "log10_rate_constant_per_s": {"rev-vdW-DF2": [9.1, 9.6, 9.9], "r²SCAN+rVV10": [9.0, 9.5, 9.8], "optB88-vdW": [8.5, 9.1, 9.5], "RPBE": [6.4, 7.4, 8.0], "range": [2.7, 2.2, 1.9], "range_without_RPBE": [0.6, 0.5, 0.4]}}}, "in_rev-vdW-DF2": {"apart": {"Hf(cyclo[CCHCHCHCH])(NH)*": "Hf to 4 Hf and 1 N; C to 1 Hf; N to 1 Hf", "Hf(cyclo[CCHCHCHCH])*": "Hf to 4 Hf and 1 N; C to 1 Hf", "NH*": "N to 1 Hf"}, "along_the_path": {"before": {"eV_against_the_top_on_the_structures_mesh": -2.12, "parting_Hf1–N11_Å": 1.99, "bonded": "Hf to 4 Hf and 1 N; C to 1 Hf; N to 1 Hf"}, "top": {"eV_against_the_top_on_the_structures_mesh": 0.0, "parting_Hf1–N11_Å": 3.28, "bonded": "Hf to 4 Hf and 1 N; C to 1 Hf; N to 2 Hf"}, "after": {"eV_against_the_top_on_the_structures_mesh": -0.09, "parting_Hf1–N11_Å": 3.83, "bonded": "Hf to 4 Hf and 1 N; C to 1 Hf; N to 2 Hf"}}, "at_the_top": {"bonds_to_the_slab_Å": {"Hf1–N(s)": [2.15], "Hf1–Hf(s)": [2.98, 3.12, 3.23, 3.33], "C2–Hf(s)": [2.27], "N11–Hf(s)": [2.18, 2.19]}, "own_bonds_Å": {"Hf1–C2": 2.36, "Hf1–C3": 2.44, "C2–C3": 1.45, "Hf1–C5": 2.55, "C3–C5": 1.42, "Hf1–C7": 2.54, "C5–C7": 1.42, "Hf1–C9": 2.41, "C2–C9": 1.45, "C7–C9": 1.42}, "bader_charge_e": -1.14, "bader_charges_e": {"Hf1": 1.16, "C2": -0.58, "C3": -0.2, "C5": -0.17, "C7": -0.17, "C9": -0.19, "N11": -1.38}, "work_function_eV": {"clean": 2.87, "with_it": 3.36}, "d_band_centre_of_the_bonded_atoms_when_clean_eV": 1.44, "moment_of_the_cell_μB": 0.0, "largest_move_of_a_slab_atom_Å": 0.31, "wavenumbers_cm-1": "43i 44 76 129 142 186 212 230 275 304 348 462 586 623 633 746 768 771 811 833 835 856 1002 1011 1040 1098 1143 1260 1317 1375 1392 3090 3093 3112 3128 3263", "structure_Å": "Hf1 0.00 0.00 2.15; C2 -1.31 -1.95 2.35; C3 -2.06 -0.94 3.06; H4 -3.02 -0.53 2.74; C5 -1.37 -0.54 4.23; H6 -1.69 0.22 4.95; C7 -0.18 -1.32 4.32; H8 0.57 -1.26 5.10; C9 -0.15 -2.17 3.18; H10 0.65 -2.87 2.95; N11 3.22 -0.47 1.71; H12 3.45 -1.26 2.33; Hf(s) 0.74 2.06 -0.07; Hf(s) 1.87 -1.06 0.09; Hf(s) -2.33 1.01 -0.01; Hf(s) -1.26 -2.13 0.08; N(s) -0.24 -0.06 0.01; Hf(s) 4.68 -0.06 0.14"}}, "run_times": ["a search for a fragment's poses with the learned potential PET-MAD (92 atoms): 739 s on 16 vCPUs (AMD EPYC).", "a search for a step's saddles with the learned potential PET-MAD (92 atoms): 852 s on 16 vCPUs (AMD EPYC).", "rev-vdW-DF2 search for a saddle and its ends in our DFT code, with the learned potential PET-MAD choosing the steps (92 atoms): 1,812 s on 16 vCPUs (AMD EPYC).", "rev-vdW-DF2 relaxation of a slab in our DFT code (80 atoms): 41 s on 16 vCPUs (AMD EPYC).", "rev-vdW-DF2 single point on a slab in our DFT code, with a search for lower electronic states, 3 runs (80 to 92 atoms): 50 to 1,297 s each on 16 vCPUs (AMD EPYC, Intel Xeon).", "r²SCAN+rVV10 single point on a slab in our DFT code, with a search for lower electronic states, 2 runs (80 to 92 atoms): 185 to 1,591 s each on 16 vCPUs (AMD EPYC, Intel Xeon).", "optB88-vdW single point on a slab in our DFT code, with a search for lower electronic states, 2 runs (80 to 92 atoms): 68 to 3,520 s each on 16 vCPUs (AMD EPYC, Intel Xeon).", "RPBE single point on a slab in our DFT code, with a search for lower electronic states, 2 runs (80 to 92 atoms): 60 to 1,949 s each on 16 vCPUs (AMD EPYC, Intel Xeon).", "searches for saddles and their ends with a learned potential, and not DFT (92 atoms): 33 s on one shared H100.", "rev-vdW-DF2 force constants of an adsorbate by finite differences in our DFT code, 2 runs (92 atoms): 1,777 to 5,375 s each on 16 vCPUs (AMD EPYC, Intel Xeon)."]}